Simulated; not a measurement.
{"formula": "MnAl2I6Cl2", "space_group": "C2/m", "property": "orbital make-up of the electronic states", "method": {"name": "r²SCAN+U+rVV10 (U = 1.7 eV on Mn), with Löwdin's projections of the states", "program": "our DFT code", "known_error": "In our tests on eleven compounds of Cr to Ni, VASP's U, which acts on other orbitals than our DFT code's, gave the d states 1 to 9 points more of the valence edge, in one made the lowest empty state another band's, and moved the d states' centre up by up to 0.4 eV and the anion's p down by up to 0.6 in the five where those were compared, while another choice of orbitals often changes a share by 10 to 60% of itself."}, "notes": ["Our DFT code projects the states on free atoms' orbitals, made orthogonal by Löwdin's method, and our own script averages over energy, so counts and shares are approximate.", "A shell's centre is the mean energy of the middle 80% of its filled states, over all its element's atoms, and its marks are the means around their 10% and 90% points. Its count includes its share of the bonds, so a formally empty shell has one too.", "Energies are from the valence-band top, and states are counted down to −12 eV, or −17 for Al 3p, I 5p and Cl 3p. A shell may have gaps between its marks, so its centre is a mean and needn't be a level. Weight in a distant band can pull a mark far out, and the centre too.", "The U lowers the filled states of the shell that it acts on and raises the empty ones, so these figures depend on its size.", "The shares of the highest filled and the lowest empty state are means over any states that are degenerate with them. Those within 0.3 eV can differ, since a flatter band nearby can outweigh that state.", "The rest of the states lies in shells that aren't named, such as most elements' outer s, or in no orbital, as between the atoms. Most metals' empty p shells aren't projected on, so their neighbours' counts and shares take in part of that weight.", "These states are calculated without spin–orbit coupling, which would split I 5p.", "The remaining notes are on the crystal's structure and ground state.", "In our tests on five chlorides and bromides, the gap in r²SCAN with a U was up to 1.5 eV too narrow.", "r²SCAN+U+rVV10 can choose the wrong magnetic order, or give one to a crystal that really has none."], "caution": "The crystal's structure or ground state is in some doubt; see the notes after the results.", "structure": {"cell": {"a": 12.982, "b": 9.846, "c": 6.328, "beta": 96.54}, "sites": [["Mn", "2a", 0, 0, 0], ["Al", "4i", 0.1957, 0, 0.6266], ["I", "4i", 0.3863, 0, 0.7344], ["I", "8j", 0.1053, 0.2047, 0.7761], ["Cl", "4i", 0.1684, 0, 0.2807]], "relaxed_in": "r²SCAN+U+rVV10 (U = 1.7 eV on Mn)", "starting_structure": "a calculated one from the Open Quantum Materials Database"}, "values": {"filled_shells": {"Mn 3d": {"electrons_per_atom": 5.2, "centre_eV": -3.88, "lower_mark_eV": -4.5, "upper_mark_eV": -2.0}, "Al 3p": {"electrons_per_atom": 1.7, "centre_eV": null, "lower_mark_eV": null, "upper_mark_eV": -1.6}, "I 5p": {"electrons_per_atom": 5.3, "centre_eV": -1.56, "lower_mark_eV": -3.6, "upper_mark_eV": -0.4}, "Cl 3p": {"electrons_per_atom": 5.5, "centre_eV": -3.31, "lower_mark_eV": -5.5, "upper_mark_eV": -1.6}}, "shares_within_0.3_eV_of_the_valence_band_top_percent": {"I 5p": 93, "Mn 3d": 3, "Cl 3p": 1, "Al 3p": 1, "the rest": 1}, "shares_within_0.3_eV_of_the_conduction_band_bottom_percent": {"Mn 3d": 79, "I 5p": 5, "Al 3p": 1, "Cl 3p": 1, "the rest": 14}, "shares_of_the_highest_filled_state_percent": {"I 5p": 93, "Mn 3d": 6, "Cl 3p": 1}, "shares_of_the_lowest_empty_state_percent": {"Mn 3d": 55, "I 5p": 10, "Cl 3p": 1, "Al 3p": 1, "the rest": 32}}, "ground_state": {"method": "r²SCAN+U+rVV10", "program": "our DFT code", "energy_above_hull_meV_per_atom": 18, "magnetic_order": "antiferromagnetic", "kind_of_order_is_decided_in_this_method": false}, "notes_on_the_results": {"notes": ["Part of Al 3p lies far down, among the s bands, which pull its lower mark down to −13.6 eV, and can pull its centre too, which comes out at −5.94 eV, so neither is given as a value.", "The remaining notes are on the crystal's structure and ground state.", "The magnetic order is undecided, since the lowest states are too close to rank with confidence.", "The gap depends on the order: in r²SCAN+U+rVV10 and on the same k-points, another state, with a net moment of 5.0 μB per formula unit, has a gap that is 0.07 eV narrower."]}, "run_times": {"this_property": ["Our DFT code, r²SCAN+U+rVV10 single point with density of states (22 atoms, 4×4×4 k-mesh, 7×7×7 k-mesh for the density of states, spin-polarised): 2.5 min on 16 vCPUs (AMD EPYC)."]}}